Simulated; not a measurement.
{"formula": "Hf3Ti2Al4", "space_group": "C2/m", "property": "orbital make-up of the electronic states", "method": {"name": "r²SCAN, with Löwdin's projections of the states", "program": "our DFT code", "known_error": "In our tests on 61 crystals, our DFT code and VASP agreed within 0.05 eV on a centre and 1 point on a share nine times in ten, but another choice of orbitals often changes a share by 10 to 60% of itself, and typically moves a centre by 0.1 eV, or by 0.3 for an early metal's d and 0.7 for a metal's p."}, "notes": ["Our DFT code projects the states on free atoms' orbitals, made orthogonal by Löwdin's method, and our own script averages over energy, so counts and shares are approximate.", "A shell's centre is the mean energy of the middle 80% of its filled states, over all its element's atoms, and its marks are the means around their 10% and 90% points. Its count includes its share of the bonds, so a formally empty shell has one too.", "Energies are from the Fermi level, and states are counted down to −17 eV. A shell may have gaps between its marks, so its centre is a mean and needn't be a level. Weight in a distant band can pull a mark far out, and the centre too.", "Densities of states are of both spins, and are converged to about 5%, except beside narrow peaks and in dips. Those at the Fermi level are averaged over about 0.1 eV, so beside a steep edge they take in its tail.", "The rest of the states lies in shells that aren't named, such as most elements' outer s, or in no orbital, as between the atoms. Most metals' empty p shells aren't projected on, so their neighbours' counts and shares take in part of that weight.", "These states are calculated without spin–orbit coupling, which would split Hf 5d."], "structure": {"cell": {"a": 10.2, "b": 4.48, "c": 8.477, "beta": 122.29}, "sites": [["Hf", "2a", 0, 0, 0], ["Hf", "4i", 0.3417, 0, 0.3252], ["Ti", "4i", 0.3603, 0, 0.691], ["Al", "4i", 0.0506, 0, 0.3841], ["Al", "4i", 0.2935, 0, 0.9552]], "relaxed_in": "r²SCAN", "starting_structure": "a calculated one from the Alexandria database"}, "values": {"filled_shells": {"Hf 5d": {"electrons_per_atom": 3.1, "centre_eV": -1.89, "lower_mark_eV": -4.8, "upper_mark_eV": -0.4}, "Ti 3d": {"electrons_per_atom": 2.9, "centre_eV": -1.23, "lower_mark_eV": -3.5, "upper_mark_eV": -0.2}, "Al 3p": {"electrons_per_atom": 2.4, "centre_eV": -2.74, "lower_mark_eV": -6.1, "upper_mark_eV": -0.7}}, "states_at_the_fermi_level_per_eV_per_atom": 0.61, "mean_states_per_eV_per_atom_in_ranges_from_the_fermi_level": {"−1.5 to 0 eV": 0.83, "−0.3 to 0 eV": 0.7, "0 to 0.3 eV": 0.65, "0 to 1.5 eV": 0.66}, "shares_at_the_fermi_level_percent": {"Ti 3d": 47, "Hf 5d": 32, "Al 3p": 13, "the rest": 8}, "states_at_the_fermi_level_per_eV_per_atom_of_its_element": {"Hf 5d": 0.59, "Ti 3d": 1.28, "Al 3p": 0.18}}, "ground_state": {"method": "r²SCAN", "program": "our DFT code", "energy_above_hull_meV_per_atom": 114, "magnetic_order": "none"}, "notes_on_the_results": {"notes": ["Within 1.5 eV of the Fermi level the density of states, per eV and atom and averaged over about 0.1 eV, is highest (1.10) at −0.75 eV. It stays above half of that from −2.23 to +0.62 eV, which reaches beyond those 1.5 eV. Within 1.5 eV of the Fermi level it is lowest (0.51) at +0.70 eV."]}, "run_times": {"this_property": ["Our DFT code, r²SCAN single point with density of states (9 atoms, 9×9×9 k-mesh, 17×17×17 k-mesh for the density of states): 64 s on 16 vCPUs (AMD EPYC)."]}}